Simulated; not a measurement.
{"formula": "CaLaY2Te4", "space_group": "P2/m", "property": "relaxed structure and formation energy", "method": {"name": "r²SCAN+rVV10", "program": "dft"}, "notes": ["A learned potential took the relaxation's first steps, and DFT finished it. No distortion of lower symmetry was looked for, except any that an order of spins or orbitals brings, so the crystal may be unstable against one.", "The values with spin–orbit coupling rest on a further run, with no atom moved. All the others leave it out.", "The hull is built from a list of measured and predicted phases of these elements, in the same method. Most of those were relaxed by a learned potential and then loosely by DFT, which in a few left the potential's cell as it was.", "In our tests the cohesive energies of 22 transition metals missed by 0.4 eV per atom on average, and a compound carries its elements' errors in proportion.", "The states at the Fermi level are averaged over about 0.1 eV.", "A label such as Y1 counts that element's sites, in the structure's order.", "The formation energy is relative to fcc Ca, double hcp La, hcp Y (ferromagnetic in r²SCAN+rVV10, unlike the real metal; the moments lower that metal by about 40 meV per Y atom) and trigonal Te.", "Our list of phases has no other structure of this formula, so none was compared."], "structure": {"cell": {"a": 7.681, "b": 4.407, "c": 7.695, "beta": 109.36}, "sites": [["Ca", "1a", 0, 0, 0], ["La", "1f", 0, 0.5, 0.5], ["Y", "1e", 0.5, 0.5, 0], ["Y", "1g", 0.5, 0, 0.5], ["Te", "2m", 0.262, 0, 0.76], ["Te", "2n", 0.258, 0.5, 0.2471]], "relaxed_in": "r²SCAN+rVV10", "before_relaxation": {"source": "a calculated one from the Alexandria database", "space_group": "P2/m", "cell": {"a": 7.719, "b": 4.424, "c": 7.74, "beta": 109.07}, "sites": [["Ca", "1a", 0, 0, 0], ["La", "1f", 0, 0.5, 0.5], ["Y", "1e", 0.5, 0.5, 0], ["Y", "1g", 0.5, 0, 0.5], ["Te", "2m", 0.2613, 0, 0.7595], ["Te", "2n", 0.2581, 0.5, 0.2477]]}}, "values": {"formation_energy_eV_per_atom": -1.701, "energy_above_hull_meV_per_atom": 30, "cohesive_energy_eV_per_atom": 4.84, "band_gap_eV": 0.0, "states_at_fermi_level_per_eV_per_atom": 0.51, "unenhanced_sommerfeld_coefficient_mJ_per_K2_per_mol_of_atoms": 1.2, "density_g_per_cm3": 5.86, "volume_Å3_per_atom": 30.72, "magnetic_order": "none", "formation_energy_with_spin_orbit_eV_per_atom": -1.693, "band_gap_with_spin_orbit_eV": 0.0, "states_at_fermi_level_with_spin_orbit_per_eV_per_atom": 0.51, "dimensions_of_bonding": 3, "is_polar": false, "nearest_neighbours_Å": {"Y–Te": 3.06, "Ca–Te": 3.15, "La–Te": 3.2}, "neighbours": {"Ca": "6 Te at 3.15 Å [CaTe₆ octahedron]", "La": "6 Te at 3.20 Å [LaTe₆ octahedron]", "Y1": "6 Te (4 at 3.06 and 2 at 3.07 Å) [YTe₆ octahedron]", "Y2": "6 Te (4 at 3.11 and 2 at 3.13 Å) [YTe₆ octahedron]", "Te1": "3 Y (2 at 3.06 and 1 at 3.13 Å), 1 Ca at 3.15 Å and 2 La at 3.20 Å", "Te2": "3 Y (1 at 3.07 and 2 at 3.11 Å), 2 Ca at 3.15 Å and 1 La at 3.20 Å"}, "lowest_mixture_of_other_formulas": [{"formula": "YTe", "space_group": "P6_3/mmc", "share_of_atoms": 0.5, "formation_energy_eV_per_atom": -1.578, "structure_is_by_analogy": true}, {"formula": "CaTe", "space_group": "Fm-3m", "share_of_atoms": 0.25, "formation_energy_eV_per_atom": -1.927, "structure_is_from": "the Materials Project"}, {"formula": "LaTe", "space_group": "Fm-3m", "share_of_atoms": 0.25, "formation_energy_eV_per_atom": -1.842, "structure_is_from": "the Materials Project"}], "energy_above_that_mixture_meV_per_atom": 30}, "notes_on_the_results": {"notes": ["Through its 6 Te, Ca shares edges with 2 Ca, 4 La and 6 Y, and corners with 6 Y. Through its 6 Te, La shares edges with 4 Ca, 2 La and 6 Y, and corners with 6 Y. Through its 6 Te, Y1 shares edges with 4 Ca, 2 La and 6 Y, and corners with 6 La. Through its 6 Te, Y2 shares edges with 2 Ca, 4 La and 6 Y, and corners with 6 Ca.", "The YTe in the mixture lies 35 meV per atom below a measured form, which is in space group Fm-3m (COD 9008769).", "No lower state came from starting with parallel or opposed spins."], "on_the_method": {"known_error": "On compounds with a large volume per atom in our tests, it missed measured formation enthalpies by 0.06 eV per atom and volumes by 1.7% on average. Its competing phases and elements may have used any of our builds. Put on one zero, their energies agreed within 0.13 meV per atom in nine of ten, but about one magnetic run in fifty ended in another state."}}, "run_times": {"relaxation_and_ground_state": ["The learned potential PET-MAD, first guess at the structure, which DFT may not use (8 atoms): 13 s on 4 vCPUs (Intel Xeon).", "r²SCAN+rVV10 single point, 4 runs (8 atoms): from 14 s (120 k-points, light settings) to 17 s (128 k-points, light settings) on 4 vCPUs (AMD EPYC), summing to 62 s.", "r²SCAN+rVV10 single point, 8 runs: from 9 s (8 atoms, 120 k-points, spin-polarised, light settings) to 19 s (16 atoms, 64 k-points, spin-polarised, light settings) on 16 vCPUs (AMD EPYC), summing to 1.7 min.", "r²SCAN+rVV10 relaxation, 2 runs (8 atoms, 4 steps): 11 s (144 k-points) and 15 s (384 k-points) on 16 vCPUs (AMD EPYC).", "r²SCAN+rVV10 single point with band energies (8 atoms, 200 k-points, bands at 265 k-points): 16 s on 16 vCPUs (AMD EPYC).", "r²SCAN+rVV10 single point with density of states (8 atoms, 80 k-points, 640-point k-mesh for the density of states): 14 s on 16 vCPUs (AMD EPYC).", "r²SCAN+rVV10+SOC single point with density of states (8 atoms, 80 k-points, 640-point k-mesh for the density of states): 43 s on 16 vCPUs (AMD EPYC).", "Together these used 59 vCPU-minutes."]}}